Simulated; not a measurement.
{"formula": "SrTiO3", "space_group": "I4/mcm", "property": "Seebeck coefficient against doping and temperature", "of": {"carriers": "holes"}, "method": {"name": "Boltzmann equation at a constant relaxation time, on HSE06's bands with spin–orbit coupling, as our own script fitted them to its levels and r²SCAN's", "program": "The DFT code and BoltzTraP2 26.3.1"}, "notes": ["BoltzTraP2 interpolated the bands from 220 k-points that symmetry leaves distinct, and misses further points near the edges by about 1 meV.", "Each mass is that of one parabolic band with as many holes and the same conductivity or Seebeck coefficient.", "The values without an axis are for grains of all orientations side by side.", "While one sign of carrier conducts, the coefficient depends on how the relaxation time changes with energy, and not on its length. The second set of values has scattering in proportion to the density of states, which in doped crystals missed measurements by more, nearly always falling short, and sometimes had the wrong sign.", "Doping only moves the Fermi level in the static crystal's bands, which is crude at 10²¹ per cm³. Phonon drag and polarons are left out, and whether the crystal can be so doped or so heated isn't calculated.", "The remaining notes are on the crystal's structure and ground state.", "The gap in r²SCAN is typically 20 to 30% too narrow, by our tests."], "caution": "Some of these results are doubtful; see the notes after them.", "structure": {"cell": {"a": 5.518, "c": 7.827}, "sites": [["Sr", "4b", 0, 0.5, 0.25], ["Ti", "4c", 0, 0, 0], ["O", "4a", 0, 0, 0.25], ["O", "8h", 0.2333, 0.7333, 0]], "relaxed_in": "r²SCAN", "starting_structure": "a calculated one from the Open Quantum Materials Database"}, "values": {"net_doping_per_cm3": [1e+18, 1e+19, 1e+20, 1e+21], "seebeck_coefficient_microvolt_per_K": {"300 K": [708, 510, 316, 146], "600 K": [802, 604, 406, 214], "900 K": [844, 645, 447, 251]}, "seebeck_coefficient_with_scattering_by_density_of_states_microvolt_per_K": {"300 K": [626, 429, 240, 103], "600 K": [754, 556, 361, 186], "900 K": [814, 616, 419, 229]}, "seebeck_coefficient_by_axis_microvolt_per_K": {"a": {"300 K": [727, 529, 334, 161], "600 K": [816, 618, 420, 225], "900 K": [853, 655, 457, 259]}, "c": {"300 K": [690, 492, 298, 128], "600 K": [783, 585, 387, 198], "900 K": [829, 631, 433, 238]}}, "conductivity_over_relaxation_time_1e18_per_ohm_m_s": {"300 K": [0.016, 0.16, 1.6, 15], "600 K": [0.015, 0.15, 1.5, 15], "900 K": [0.015, 0.15, 1.5, 15]}, "conductivity_over_relaxation_time_by_axis_1e18_per_ohm_m_s": {"a": {"300 K": [0.012, 0.12, 1.2, 13], "600 K": [0.013, 0.13, 1.3, 13], "900 K": [0.013, 0.13, 1.3, 14]}, "c": {"300 K": [0.025, 0.25, 2.4, 21], "600 K": [0.02, 0.2, 2.0, 18], "900 K": [0.018, 0.18, 1.8, 17]}}, "fermi_level_below_the_valence_band_top_eV": {"300 K": [-0.14, -0.08, -0.02, 0.06], "600 K": [-0.34, -0.23, -0.1, 0.03], "900 K": [-0.57, -0.39, -0.21, -0.02]}, "conductivity_mass_in_electron_masses": {"300 K": [1.7, 1.7, 1.7, 1.8], "600 K": [1.8, 1.8, 1.8, 1.9], "900 K": [1.9, 1.9, 1.9, 1.9]}, "seebeck_mass_in_electron_masses": {"300 K": [5.3, 5.3, 5.4, 5.9], "600 K": [5.4, 5.5, 5.5, 5.4], "900 K": [5.0, 5.0, 5.0, 4.9]}, "highest_power_factor_over_relaxation_time_1e10_W_per_m_K2_s": {"300 K": 33, "600 K": 69, "900 K": 92}, "doping_at_that_power_factor_per_cm3": {"300 K": 1e+21, "600 K": 1e+21, "900 K": 1e+21}, "seebeck_coefficient_at_that_power_factor_microvolt_per_K": {"300 K": 146, "600 K": 214, "900 K": 251}, "gap_of_these_bands_eV": 3.37}, "ground_state": {"method": "r²SCAN", "program": "dft", "energy_above_hull_meV_per_atom": 0, "magnetic_order": "none"}, "notes_on_the_results": {"notes": ["The bands are r²SCAN's, corrected by a fit to HSE06's own levels at 42 k-points. Near the edges the fit misses a point that is left out of it by about 1 meV, on average.", "The bands have a gap of 3.37 eV, against a gap of 2.29 eV in r²SCAN with spin–orbit coupling.", "Within 0.3 eV of their top, the valence bands have maxima at Γ (one valley, shared by 2 bands) and at Γ (one valley, 0.08 eV lower).", "The highest power factor is sought among the dopings of 10¹⁷ to 10²¹ per cm³ that give the coefficient the carriers' own sign, and leave the Fermi level within 0.5 eV of the gap. At 300, 600 and 900 K it is still rising at one of those limits.", "The remaining notes are on the crystal's structure and ground state.", "The crystal's relaxation began in space group Cmcm with 20 atoms in the primitive cell, and ended within 0.03 Å of the higher symmetry of space group I4/mcm."], "on_the_method": {"known_error": "In our only tests with gaps over 1 eV in r²SCAN, on three oxides and TiCoSb, whose gaps reach 2.2 eV, it fell short of all 14 measured coefficients, typically by a third."}}, "run_times": {"this_property": ["r²SCAN+SOC single point with band energies, 3 runs (10 atoms, 75 k-points): from 14 s (bands at 40 k-points) to 30 s (bands at 115 k-points) on 16 vCPUs (AMD EPYC), summing to 60 s.", "r²SCAN+SOC single point with band energies (10 atoms, 75 k-points, bands at 12 k-points): 22 s on 4 vCPUs (AMD EPYC).", "Gaussian-process model of a hybrid's correction to the bands, 3 runs: 2 s each on 4 vCPUs (Intel Xeon), summing to 6 s.", "HSE06+SOC single point with band energies, 2 runs (10 atoms, 75 k-points, light settings): 2.0 min (bands at 18 k-points) and 2.1 min (bands at 12 k-points) on 16 vCPUs (AMD EPYC).", "BoltzTraP2, band interpolation and Boltzmann transport (10 atoms, 10 bands, 220 irreducible k-points): 9 s on 4 vCPUs (Intel Xeon).", "BoltzTraP2, band interpolation and search for valleys (10 atoms, 10 bands, 220 irreducible k-points): 4 s on 4 vCPUs (Intel Xeon).", "Together these used 85 vCPU-minutes."]}}